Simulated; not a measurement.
{"guest": "Br", "face": "CsCl-type RuSi(110)", "about": "Br in place of Ru, from the face inwards. That bears on whether it gathers at the face of a growing film of RuSi, or is buried in it. The face was cut from the crystal with a = 2.93 Å, with Ru and Si outermost.", "method": "Plane-wave PAW DFT in VASP 6.6.1, with its usual datasets at 450 eV. rev-vdW-DF2 made the structures, from the proposals of the learned potential PET-MAD. RPBE, BEEF-vdW and r²SCAN+rVV10 are single points on those, with all lengths scaled to each one's own lattice. The face is an ideal one, in a small cell with no other defect, and energies are electronic unless they say otherwise. The slab is Ru36Si36, 10.4 Å thick with its lowest 24 atoms held, in a cell of 0.73 nm² by 23.9 Å. Its k-mesh is 3×3 for structures and 4×4 shifted for energies, which are extrapolated from a Gaussian smearing of 0.2 eV, and have a dipole correction. The slab's runs have no spin, and each state was tested for a magnet from one start in rev-vdW-DF2. Against rev-vdW-DF2's, lengths are +0.6% in RPBE, +0.3% in BEEF-vdW, -0.6% in r²SCAN+rVV10. The guest is counted from HBr less ½ H2, in the gas, and the atom that it replaces from solid Ru, which needn't be in equilibrium with this compound.", "search": "One Ru atom was replaced in each of 3 of its planes. At each site, PET-MAD relaxed 32 starts up to 1.5 Å off the site, and DFT the lowest one or two that stayed within 2.4 Å of it and left the other atoms on theirs. Any structure in which whole planes of the film had slid was set aside, even if lower, since these values are for the unfaulted film. The guest may be lower between the atoms, on top of the face, or where a neighbour has filled the site, none of which is sought here, and nor is any barrier.", "known_errors": ["Our check against measurements, mostly quoted ones, had only lone atoms in pure metals, with no halogen and only two on a lattice site. It added the interstitials' zero-point energies. For the deepest H's energy against the enthalpy of solution in the bulk, in 14 cases (H), rev-vdW-DF2 was off by a mean 0.11 eV (24% of their mean size), and by 21% in the changes between them, which met our mark. The first figure is 42% in RPBE, 52% in BEEF-vdW and 23% in r²SCAN+rVV10. For the face's state against the deepest, beside the enthalpy of segregation, in 15 cases (C, S, Si and H), rev-vdW-DF2 was off by a mean 0.29 eV (23% of their mean size), and by 56% in the changes between them, which missed our mark. The first figure is 25% in RPBE, 25% in BEEF-vdW and 30% in r²SCAN+rVV10. Those on a lattice site were off by 0.70 eV (50%) and 0.75 eV (79%), against measurements that we had marked beforehand as weak.", "In random samples, the differences between a case's states and tops moved by a mean 0.01 eV (1% of their mean size) and at most 0.10 eV, in 174 cases, with two more k-points each way in rev-vdW-DF2. Lone atoms' formation energies then moved by a mean 0.01 eV (1% of their mean size) and at most 0.14 eV, in 171 cases. The Bader charges' grid wasn't tested.", "Our DFT code, a second code with its own datasets, differed on the energies between states and tops by a mean 0.02 eV (1% of their mean size) and at most 0.14 eV, in 122 cases, and in r²SCAN+rVV10 by a mean 0.02 eV (1% of their mean size) and at most 0.15 eV, in 122 cases. It didn't repeat the formation energies.", "On lattice sites, a larger slab moved those differences in rev-vdW-DF2 by a mean 0.11 eV (13% of their mean size) and at most 0.53 eV, in 18 cases, and the formation energies by a mean 0.09 eV (5% of their mean size) and at most 0.59 eV, in 20 cases.", "Between the atoms, a larger slab moved those differences in rev-vdW-DF2 by a mean 0.08 eV (4% of their mean size) and at most 0.37 eV, in 9 cases, and the formation energies by a mean 0.05 eV (4% of their mean size) and at most 0.20 eV, in 9 cases.", "With three times the starts, on the same potential, 1 of 119 states and 1 of 15 tops were new or over 0.05 eV lower."], "sites": [{"site_under_the_outermost_atoms_Å": 0.2, "outcome": "No minimum was found with the guest on that site. DFT's starts ended 2 with the guest over 2.4 Å from the site."}, {"site_under_the_outermost_atoms_Å": 2.2, "outcome": "No minimum was found with the guest on that site. DFT's starts ended 2 with the guest over 2.4 Å from the site."}, {"site_under_the_outermost_atoms_Å": 4.2, "the_guest_lies": "in the site", "formation_energy_eV": {"rev-vdW-DF2": 6.49, "RPBE": 7.23, "BEEF-vdW": 7.05, "r²SCAN+rVV10": 7.73, "range": "1.24 eV, 17% of their mean size", "signs": "agree"}, "in_rev-vdW-DF2": {"move_off_the_site_Å": 0.33, "height_over_the_clean_face's_outermost_atoms_Å": -3.91, "nearest_neighbours_Å": {"Si": [2.63, 2.66, 2.67, 2.69, 2.7, 2.72, 2.86, 2.88], "Ru": [2.65, 2.65, 2.9, 3.0, 3.16, 3.16]}, "bader_charge_e": -0.44, "largest_move_of_a_film_atom_Å": 0.34, "it_and_its_neighbours_Å": "Br 0.00 0.00 -3.91; Si -0.53 1.48 -1.80; Ru 1.90 0.64 -2.18; Ru -1.89 -0.70 -2.18; Si 0.55 -1.55 -1.82; Si 1.53 2.17 -4.20; Si -1.49 -2.22 -4.21; Si -2.59 0.70 -4.20; Si 2.59 -0.78 -4.20; Si -0.49 1.38 -6.37; Si 0.52 -1.45 -6.35; Ru -0.97 2.72 -4.21; Ru 1.00 -2.82 -4.21; Ru 1.97 0.65 -6.30; Ru -1.94 -0.73 -6.30"}}], "run_times": ["rev-vdW-DF2 single points on a crystal at several volumes in VASP, 2 runs (2 atoms): 370 s each on 16 vCPUs (AMD EPYC).", "RPBE single points on a crystal at several volumes in VASP, 2 runs (2 atoms): 31 to 45 s each on 16 vCPUs (AMD EPYC).", "BEEF-vdW single points on a crystal at several volumes in VASP, 2 runs (2 atoms): 384 to 431 s each on 16 vCPUs (AMD EPYC).", "r²SCAN+rVV10 single points on a crystal at several volumes in VASP, 2 runs (2 atoms): 89 to 132 s each on 16 vCPUs (AMD EPYC).", "a search with the learned potential PET-MAD, 4 runs (72 atoms): 60 to 178 s each on 16 vCPUs (AMD EPYC).", "rev-vdW-DF2 relaxation of a slab in VASP, with the learned potential PET-MAD choosing the steps, 7 runs (72 atoms): 981 to 6,858 s each on 16 vCPUs (AMD EPYC, Intel Xeon).", "rev-vdW-DF2 single point on a slab in VASP, with Bader's charges by critic2, 2 runs (72 atoms): 657 to 718 s each on 16 vCPUs (AMD EPYC).", "RPBE, BEEF-vdW and r²SCAN+rVV10 single points on a slab in VASP, 2 runs (72 atoms): 2,927 to 3,209 s each on 16 vCPUs (AMD EPYC).", "rev-vdW-DF2 test for spin in VASP, 2 runs (72 atoms): 2,302 to 4,299 s each on 16 vCPUs (AMD EPYC).", "rev-vdW-DF2 relaxation of a molecule, and its single points in four functionals, in VASP, 2 runs (2 atoms): 132 to 145 s each on 16 vCPUs (AMD EPYC)."]}